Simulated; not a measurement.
{"material": "amorphous Sc₀.₉Al₀.₁O₁.₅ on monolayer MoS₂", "family": "amorphous insulators on monolayer channels", "design": {"channel": "MoS2", "host": "Sc", "guest": "Al", "share": 0.1, "nitrogen": 0}, "what": "one periodic stack of amorphous Sc₀.₉Al₀.₁O₁.₅ and monolayer MoS₂, with two interfaces", "formula": "Al5Mo12Sc43H8O76S24", "method": "A stack is periodic, with one perfect trigonal prismatic sheet of 12 formula units between the two faces of a film of the insulator. The film was melted and quenched alone by the learned potential PET-MAD, with every mass set to 25 u, and four hydrogens on each face, which extra anions balance (two H₂O in an oxide). Restraints kept it within 21 Å, the anions apart, and each hydrogen on an anion near its face. That potential, with D3's dispersion, laid the sheet on the film and set the stack's height. Then r²SCAN+rVV10 relaxed its atoms for up to about eight steps at Γ, and r²SCAN at one other k-point lined up the sheet and the film's middle by the potentials at their atoms. The insulator's edges are medians over 6 cells of the glass alone, which PET-MAD quenched and r²SCAN relaxed. They are from PBE0 with 1/ε∞ of exact exchange, in one snapshot of PET-MAD's zero-point and 300 K vibrations. The sheet is cut from the 2H crystal, as r²SCAN+rVV10 relaxes that. Its edges are the free sheet's in HSE06, each moved as spin–orbit coupling moves r²SCAN's. The code is our DFT code, but for the crystal, the spin–orbit shifts and the glass's ε∞, which are VASP's.", "check_against_measurements": {"summary": "This method failed its check, against 20 barriers for holes by photoemission on MoS₂ and WS₂ of one or more layers. A change of insulator was 1.31 eV off (root mean square), where 0.5 was allowed and predicting no change gives 1.28. The values were 1.0 eV off, and the worst, one each of TiO₂ and ZnO, 2.5 eV. Three changes of channel on silica were 0.95 eV off, against 0.57. Six conduction edges by internal photoemission were from 0.4 eV too low to 1.4 eV too high. These figures are from before hydrogen was tethered to the anions in the melt. The channel's gap, which the barrier for electrons subtracts, is unchecked, as are the density, the permittivity and the bonds.", "properties": {}}, "caveats": ["The barriers rest on the dipoles of the film's faces, which the potential and the assumed amount of hydrogen set, and the standard errors leave that out. The potential feels no long-range field, and nothing keeps a film unpolarised. So a stack's barriers are for the film's middle, between faces whose own can differ by 2 eV. An insulator that is grown on a sheet may meet it quite differently, and its screening of the sheet's gap isn't included.", "A stack has a gap if r²SCAN gives it over 0.3 eV at its one k-point. The others are averaged in, and the mean is unsound if they are the majority.", "By our own rule, a cell is partly crystallised if its cations' strongest Bragg peak is over half a perfect crystal's. Glassy ones have 0.15 to 0.4 of it, and some lie between.", "The hybrid's gaps of these glasses can miss those of real films by about 2 eV either way. Silica's is 9.9 eV against a measured 8.9 (Afanas'ev and Stesmans, 2000).", "The quick quench leaves defects in some films, such as molecules of water, or silicon with under four anions."], "this_stack": {"electron_barrier_ev": 2.755, "hole_barrier_ev": 1.117, "r2scan_gap_at_one_k_point_ev": 1.534}, "mean_of_all_stacks": {"electron_barrier_ev": 2.825, "hole_barrier_ev": 1.046, "percent_with_a_gap": 100.0}, "partly_crystallised": false, "strongest_bragg_peak_of_the_cations": 0.269, "closest_pair_across_without_hydrogen": {"atoms": "S–O", "angstrom": 2.81}, "hydrogens_on_no_anion": 0, "quench_ps": 14.4, "structure_from_learned_potential": {"lattice_angstrom": [[11.0, 0.0, 0.0], [-5.5, 9.526, 0.0], [0.0, 0.0, 24.041]], "sites_fractional": [["Mo", 0.1564, 0.6593, 0.0589], ["S", 0.8245, 0.3262, 0.9937], ["S", 0.8214, 0.3254, 0.1231], ["Mo", 0.3231, 0.9918, 0.0578], ["S", 0.9891, 0.6592, 0.9938], ["S", 0.9879, 0.6586, 0.1223], ["Mo", 0.1572, 0.1592, 0.0591], ["S", 0.822, 0.8253, 0.9937], ["S", 0.8233, 0.8263, 0.1232], ["Mo", 0.325, 0.4918, 0.0599], ["S", 0.9907, 0.1595, 0.9945], ["S", 0.99, 0.1585, 0.1236], ["Mo", 0.4889, 0.8248, 0.0579], ["S", 0.1583, 0.4902, 0.9966], ["S", 0.1566, 0.4929, 0.124], ["Mo", 0.4891, 0.3254, 0.0586], ["S", 0.1567, 0.9933, 0.9937], ["S", 0.1571, 0.9911, 0.1229], ["Mo", 0.6559, 0.6588, 0.0589], ["S", 0.3231, 0.3259, 0.9945], ["S", 0.3237, 0.3248, 0.124], ["Mo", 0.8227, 0.9924, 0.0584], ["S", 0.4897, 0.6577, 0.9944], ["S", 0.4906, 0.6607, 0.1236], ["Mo", 0.6556, 0.1586, 0.0578], ["S", 0.3223, 0.8244, 0.9932], ["S", 0.3235, 0.8266, 0.1228], ["Mo", 0.8219, 0.4921, 0.0582], ["S", 0.4892, 0.1595, 0.9934], ["S", 0.489, 0.1582, 0.1226], ["Mo", 0.9895, 0.8258, 0.058], ["S", 0.6555, 0.4927, 0.994], ["S", 0.6558, 0.4922, 0.1233], ["Mo", 0.9894, 0.3246, 0.0594], ["S", 0.6563, 0.992, 0.9931], ["S", 0.6538, 0.9915, 0.1221], ["O", 0.2123, 0.8477, 0.5907], ["O", 0.3156, 0.8414, 0.7104], ["O", 0.3677, 0.0292, 0.4303], ["O", 0.0957, 0.3337, 0.6797], ["Sc", 0.7744, 0.1712, 0.4553], ["Sc", 0.1897, 0.3566, 0.4896], ["O", 0.3844, 0.8043, 0.5202], ["O", 0.3398, 0.9857, 0.3213], ["Sc", 0.859, 0.5084, 0.6774], ["O", 0.459, 0.3132, 0.3195], ["Sc", 0.1663, 0.996, 0.4702], ["Sc", 0.4008, 0.263, 0.5852], ["Al", 0.7632, 0.4851, 0.5083], ["Sc", 0.122, 0.5091, 0.7242], ["Sc", 0.1247, 0.421, 0.3604], ["O", 0.1588, 0.0458, 0.2546], ["Sc", 0.9462, 0.4236, 0.8238], ["O", 0.909, 0.3982, 0.7313], ["Sc", 0.0122, 0.7766, 0.5839], ["O", 0.8024, 0.0138, 0.4963], ["O", 0.1396, 0.0089, 0.3879], ["O", 0.2844, 0.2742, 0.7385], ["Sc", 0.7899, 0.8141, 0.4904], ["O", 0.2813, 0.26, 0.8496], ["Sc", 0.2688, 0.127, 0.3194], ["Sc", 0.4024, 0.4366, 0.3566], ["O", 0.1234, 0.5114, 0.4798], ["O", 0.1004, 0.6548, 0.78], ["O", 0.8022, 0.2338, 0.8222], ["O", 0.8279, 0.8506, 0.409], ["Sc", 0.5937, 0.8987, 0.5357], ["O", 0.5669, 0.7463, 0.4704], ["O", 0.328, 0.6095, 0.6889], ["Sc", 0.4979, 0.2072, 0.4695], ["O", 0.6843, 0.8093, 0.5782], ["O", 0.7834, 0.0731, 0.2382], ["Sc", 0.8105, 0.7052, 0.3461], ["Sc", 0.8834, 0.2269, 0.6752], ["O", 0.4836, 0.1407, 0.6136], ["O", 0.0299, 0.8949, 0.6558], ["O", 0.5149, 0.1946, 0.8343], ["Sc", 0.4862, 0.0353, 0.6859], ["O", 0.31, 0.5277, 0.3093], ["O", 0.8363, 0.8028, 0.268], ["Sc", 0.11, 0.1066, 0.6922], ["O", 0.1483, 0.9924, 0.7522], ["O", 0.597, 0.6146, 0.372], ["O", 0.5707, 0.9019, 0.7228], ["O", 0.6178, 0.843, 0.2994], ["O", 0.9506, 0.2551, 0.4033], ["O", 0.3728, 0.6775, 0.8029], ["O", 0.3701, 0.4194, 0.5356], ["O", 0.0958, 0.1473, 0.4765], ["O", 0.7882, 0.1014, 0.5994], ["Sc", 0.2355, 0.7191, 0.8391], ["Sc", 0.3158, 0.1247, 0.796], ["Sc", 0.6326, 0.6178, 0.6091], ["O", 0.5076, 0.4889, 0.772], ["O", 0.8623, 0.3751, 0.6204], ["O", 0.6929, 0.607, 0.5195], ["Sc", 0.3066, 0.4197, 0.7976], ["Sc", 0.96, 0.0894, 0.554], ["Sc", 0.0382, 0.8455, 0.2512], ["Sc", 0.2031, 0.8442, 0.3742], ["Sc", 0.3869, 0.9763, 0.5545], ["O", 0.7984, 0.5212, 0.4343], ["O", 0.6894, 0.0282, 0.3877], ["O", 0.3282, 0.5028, 0.4292], ["Sc", 0.6417, 0.3763, 0.3637], ["Sc", 0.5053, 0.0324, 0.371], ["O", 0.8224, 0.6478, 0.6267], ["O", 0.0715, 0.6402, 0.6647], ["O", 0.6466, 0.2004, 0.311], ["O", 0.2136, 0.5516, 0.5884], ["O", 0.4638, 0.4273, 0.645], ["O", 0.4895, 0.3641, 0.4285], ["O", 0.1151, 0.6061, 0.3738], ["O", 0.904, 0.0513, 0.3232], ["O", 0.778, 0.4616, 0.8192], ["O", 0.5887, 0.083, 0.5136], ["O", 0.4952, 0.9044, 0.6151], ["Sc", 0.5112, 0.5291, 0.4716], ["Sc", 0.9876, 0.5706, 0.2995], ["Sc", 0.6864, 0.9221, 0.6578], ["O", 0.9432, 0.5976, 0.5336], ["O", 0.9818, 0.9039, 0.5303], ["O", 0.8896, 0.7023, 0.7361], ["O", 0.6045, 0.3454, 0.5397], ["Al", 0.8588, 0.7878, 0.6811], ["Sc", 0.6102, 0.816, 0.388], ["O", 0.7885, 0.5214, 0.3172], ["Sc", 0.6791, 0.2637, 0.7745], ["Sc", 0.0049, 0.5904, 0.4469], ["O", 0.982, 0.3774, 0.3019], ["O", 0.6435, 0.228, 0.4139], ["Sc", 0.6909, 0.2225, 0.5792], ["Al", 0.4146, 0.754, 0.7368], ["O", 0.1283, 0.4195, 0.7951], ["Sc", 0.2492, 0.4084, 0.6253], ["O", 0.4162, 0.8162, 0.3911], ["Sc", 0.1134, 0.8046, 0.7254], ["O", 0.8275, 0.3365, 0.5093], ["O", 0.6821, 0.7399, 0.6804], ["Al", 0.4744, 0.3601, 0.7154], ["Sc", 0.8296, 0.1851, 0.3243], ["Al", 0.7941, 0.9348, 0.2726], ["O", 0.0183, 0.7672, 0.3322], ["O", 0.3253, 0.1137, 0.5242], ["O", 0.4556, 0.1806, 0.7308], ["Sc", 0.7147, 0.5664, 0.7789], ["O", 0.6674, 0.4294, 0.7145], ["O", 0.1916, 0.2687, 0.359], ["O", 0.0631, 0.6845, 0.2353], ["O", 0.6866, 0.1619, 0.6972], ["O", 0.1299, 0.7939, 0.4549], ["O", 0.062, 0.2963, 0.5571], ["O", 0.8977, 0.037, 0.685], ["O", 0.2067, 0.1951, 0.6188], ["Sc", 0.0144, 0.4574, 0.5577], ["Sc", 0.0135, 0.0944, 0.3932], ["Sc", 0.325, 0.6867, 0.4549], ["Sc", 0.2812, 0.7276, 0.6289], ["O", 0.2984, 0.9307, 0.8375], ["O", 0.082, 0.5667, 0.8862], ["H", 0.5425, 0.7649, 0.2802], ["H", 0.6141, 0.1947, 0.2733], ["H", 0.2879, 0.5021, 0.2708], ["H", 0.8547, 0.1315, 0.2117], ["H", 0.2875, 0.2608, 0.8896], ["H", 0.0892, 0.5393, 0.9236], ["H", 0.5532, 0.2328, 0.8702], ["H", 0.3932, 0.9895, 0.8516]]}, "structure_after_r2scan": {"lattice_angstrom": [[11.0, 0.0, 0.0], [-5.5, 9.526, 0.0], [0.0, 0.0, 24.041]], "sites_fractional": [["Mo", 0.1019, 0.5855, 0.0638], ["S", 0.7692, 0.2507, 0.9981], ["S", 0.7689, 0.2528, 0.1281], ["Mo", 0.2699, 0.9181, 0.0642], ["S", 0.9357, 0.585, 0.9981], ["S", 0.934, 0.583, 0.1282], ["Mo", 0.1034, 0.0854, 0.0634], ["S", 0.7691, 0.7511, 0.9982], ["S", 0.7682, 0.7504, 0.1281], ["Mo", 0.2698, 0.4182, 0.0639], ["S", 0.9363, 0.0851, 0.9984], ["S", 0.9371, 0.084, 0.1279], ["Mo", 0.4359, 0.7518, 0.0635], ["S", 0.1025, 0.4173, 0.9997], ["S", 0.1024, 0.4186, 0.1289], ["Mo", 0.4358, 0.2513, 0.0635], ["S", 0.1032, 0.9178, 0.9989], ["S", 0.1012, 0.9173, 0.1282], ["Mo", 0.6023, 0.5845, 0.0631], ["S", 0.2697, 0.252, 0.9985], ["S", 0.2697, 0.2516, 0.1288], ["Mo", 0.7692, 0.9178, 0.0632], ["S", 0.4353, 0.5848, 0.9985], ["S", 0.4366, 0.5852, 0.1286], ["Mo", 0.6027, 0.0847, 0.0636], ["S", 0.2698, 0.7527, 0.9989], ["S", 0.2691, 0.7509, 0.129], ["Mo", 0.7691, 0.4182, 0.0625], ["S", 0.4358, 0.0844, 0.9988], ["S", 0.4367, 0.0855, 0.1289], ["Mo", 0.9349, 0.7499, 0.0634], ["S", 0.6017, 0.4178, 0.9979], ["S", 0.603, 0.4184, 0.1282], ["Mo", 0.9353, 0.2509, 0.0637], ["S", 0.6025, 0.9183, 0.9984], ["S", 0.6027, 0.9178, 0.1285], ["O", 0.2254, 0.8627, 0.5897], ["O", 0.3316, 0.8608, 0.711], ["O", 0.3809, 0.0564, 0.4267], ["O", 0.1115, 0.356, 0.6779], ["Sc", 0.7876, 0.1923, 0.4542], ["Sc", 0.2038, 0.3776, 0.4878], ["O", 0.4021, 0.8268, 0.5177], ["O", 0.3525, 0.0082, 0.3184], ["Sc", 0.8754, 0.5263, 0.6772], ["O", 0.4738, 0.3372, 0.3197], ["Sc", 0.1823, 0.0193, 0.4674], ["Sc", 0.4142, 0.2807, 0.5843], ["Al", 0.7782, 0.5058, 0.5074], ["Sc", 0.1372, 0.5264, 0.7243], ["Sc", 0.1363, 0.4433, 0.3577], ["O", 0.1767, 0.076, 0.2513], ["Sc", 0.9614, 0.44, 0.8238], ["O", 0.9232, 0.4147, 0.7314], ["Sc", 0.0271, 0.7993, 0.5817], ["O", 0.8175, 0.0347, 0.494], ["O", 0.1511, 0.0295, 0.3848], ["O", 0.2999, 0.2937, 0.7361], ["Sc", 0.805, 0.8353, 0.4871], ["O", 0.2973, 0.2749, 0.848], ["Sc", 0.2834, 0.1524, 0.3177], ["Sc", 0.417, 0.461, 0.3563], ["O", 0.1365, 0.5318, 0.4778], ["O", 0.114, 0.6703, 0.7821], ["O", 0.8172, 0.2504, 0.8223], ["O", 0.8431, 0.8749, 0.4054], ["Sc", 0.6105, 0.9203, 0.5345], ["O", 0.5857, 0.7691, 0.4685], ["O", 0.343, 0.6281, 0.69], ["Sc", 0.5131, 0.2295, 0.4685], ["O", 0.6985, 0.8285, 0.5772], ["O", 0.7868, 0.0956, 0.2367], ["Sc", 0.8244, 0.7331, 0.3405], ["Sc", 0.8993, 0.2468, 0.6733], ["O", 0.498, 0.1598, 0.6126], ["O", 0.0413, 0.9137, 0.6543], ["O", 0.5301, 0.2007, 0.8329], ["Sc", 0.5013, 0.0535, 0.6849], ["O", 0.3246, 0.5526, 0.309], ["O", 0.8577, 0.8351, 0.2621], ["Sc", 0.123, 0.1243, 0.6909], ["O", 0.1634, 0.0112, 0.751], ["O", 0.6128, 0.6383, 0.3684], ["O", 0.5861, 0.9196, 0.7221], ["O", 0.6378, 0.8625, 0.2977], ["O", 0.9632, 0.2779, 0.401], ["O", 0.3883, 0.6988, 0.8039], ["O", 0.3833, 0.4387, 0.5354], ["O", 0.1109, 0.1692, 0.474], ["O", 0.8014, 0.1195, 0.5968], ["Sc", 0.2496, 0.7326, 0.8411], ["Sc", 0.3313, 0.1404, 0.7949], ["Sc", 0.6488, 0.6368, 0.6073], ["O", 0.5233, 0.5049, 0.772], ["O", 0.8784, 0.3953, 0.6191], ["O", 0.7088, 0.6286, 0.5186], ["Sc", 0.3218, 0.4348, 0.7961], ["Sc", 0.9743, 0.1098, 0.5525], ["Sc", 0.0586, 0.8748, 0.2476], ["Sc", 0.216, 0.8663, 0.3715], ["Sc", 0.4006, 0.994, 0.5538], ["O", 0.8121, 0.5407, 0.4333], ["O", 0.7025, 0.0505, 0.3851], ["O", 0.3451, 0.5271, 0.4291], ["Sc", 0.6576, 0.4027, 0.3637], ["Sc", 0.5175, 0.0559, 0.3687], ["O", 0.8384, 0.664, 0.6253], ["O", 0.0889, 0.6581, 0.6672], ["O", 0.6589, 0.2261, 0.31], ["O", 0.2293, 0.5727, 0.5878], ["O", 0.4799, 0.4463, 0.6441], ["O", 0.5058, 0.3891, 0.4281], ["O", 0.1265, 0.6284, 0.3714], ["O", 0.9212, 0.0811, 0.3197], ["O", 0.7927, 0.4774, 0.8186], ["O", 0.6025, 0.104, 0.512], ["O", 0.509, 0.9241, 0.6141], ["Sc", 0.5245, 0.5508, 0.4726], ["Sc", 0.0, 0.5947, 0.2957], ["Sc", 0.7029, 0.9413, 0.6571], ["O", 0.9583, 0.6189, 0.532], ["O", 0.9968, 0.9258, 0.5278], ["O", 0.906, 0.7172, 0.7353], ["O", 0.6193, 0.3666, 0.539], ["Al", 0.8735, 0.7985, 0.6795], ["Sc", 0.623, 0.8381, 0.3862], ["O", 0.8031, 0.5473, 0.3154], ["Sc", 0.6958, 0.2808, 0.7732], ["Sc", 0.0185, 0.6121, 0.4452], ["O", 0.9937, 0.4011, 0.2996], ["O", 0.6583, 0.2504, 0.4128], ["Sc", 0.7051, 0.2425, 0.5781], ["Al", 0.4304, 0.7734, 0.7376], ["O", 0.1447, 0.4368, 0.7952], ["Sc", 0.2659, 0.4289, 0.6241], ["O", 0.4291, 0.8398, 0.3893], ["Sc", 0.1289, 0.8207, 0.7277], ["O", 0.8417, 0.3574, 0.5082], ["O", 0.7003, 0.7587, 0.6791], ["Al", 0.4906, 0.379, 0.7145], ["Sc", 0.8407, 0.2096, 0.3237], ["Al", 0.8118, 0.9639, 0.2696], ["O", 0.0337, 0.7915, 0.3274], ["O", 0.3404, 0.1323, 0.5228], ["O", 0.4712, 0.2001, 0.7299], ["Sc", 0.7306, 0.5838, 0.7787], ["O", 0.6833, 0.4472, 0.7142], ["O", 0.2057, 0.2921, 0.3583], ["O", 0.07, 0.7053, 0.2291], ["O", 0.7019, 0.1799, 0.6952], ["O", 0.1482, 0.8166, 0.453], ["O", 0.0766, 0.317, 0.5552], ["O", 0.9137, 0.0635, 0.6833], ["O", 0.2195, 0.2137, 0.6173], ["Sc", 0.0303, 0.4787, 0.5563], ["Sc", 0.0259, 0.1161, 0.3912], ["Sc", 0.3362, 0.709, 0.4528], ["Sc", 0.2952, 0.7463, 0.6301], ["O", 0.3082, 0.9434, 0.8369], ["O", 0.0986, 0.5756, 0.8889], ["H", 0.5686, 0.7776, 0.2796], ["H", 0.6231, 0.2202, 0.2729], ["H", 0.3051, 0.5373, 0.2698], ["H", 0.8598, 0.1631, 0.2129], ["H", 0.2871, 0.2649, 0.8878], ["H", 0.1101, 0.5344, 0.9224], ["H", 0.5685, 0.2323, 0.8694], ["H", 0.4065, 0.0044, 0.8472]]}, "definitions": "The barrier for holes is the channel's valence edge less the insulator's, and that for electrons is the insulator's conduction edge less the channel's. By our own rule, the glass's valence edge passes over one filled level for every 20 anions, which in oxides usually puts it 0.2 to 0.7 eV under the highest, and with nitrogen can put it further. Its conduction edge passes over up to as many empty levels that are spread over fewer than ten atoms.", "run_times": ["r²SCAN and HSE06 on the channel in our DFT code, 2 runs (3 to 12 atoms): 8 to 30 s each on 16 vCPUs (AMD EPYC, Intel Xeon).", "melt, quench and vibrations of the glass with PET-MAD, 6 runs (105 atoms): 1,690 to 1,758 s each on 4 vCPUs (AMD EPYC).", "r²SCAN relaxation of the glass in our DFT code, 6 runs (105 atoms): 90 to 302 s each on 16 vCPUs (AMD EPYC, Intel Xeon).", "levels of the glass in our DFT code, once with HSE06 and twice with dielectric-dependent PBE0, 6 runs (105 atoms): 228 to 776 s each on 16 vCPUs (AMD EPYC, Intel Xeon).", "melt and quench of the film with PET-MAD, 16 runs (132 atoms): 1,525 to 1,993 s each on 4 vCPUs (AMD EPYC).", "relaxation of the sheet on the film with PET-MAD and D3, 16 runs (168 atoms): 398 to 735 s each on 4 vCPUs (AMD EPYC).", "r²SCAN+rVV10 relaxation of the stack in our DFT code, 16 runs (168 atoms): 62 to 226 s each on 16 vCPUs (AMD EPYC, Intel Xeon)."]}